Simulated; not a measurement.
{"material": "amorphous SiO₂/largely crystalline HfO₂ with an oxide layer of 50% Ac and 50% Zr", "family": "dipole layers between amorphous silica and largely crystalline hafnia", "design": {"dopant": "Zr", "codopant": "Ac", "share": 50}, "added_cations_1e14_per_cm2": {"Ac": 3.63, "Zr": 3.63}, "method": "Learned potentials made this structure. NEP89 quenched the two films, and PET-MAD relaxed them, and then, with every mass set to 25 u, melted the middle of the stack at 5000 K, held it at 3200 K for 4.5 ps, cooled it to 1400 K in 9 ps and then to 100 K, and relaxed it. r²SCAN at 500 eV (PAW, Γ point, dipole correction) then relaxed it for up to 12 steps, towards 0.12 eV/Å. Atoms tagged 0 stayed where the potentials put them, and those tagged 2 moved as one body. The undoped stacks' and crystalline oxides' values were calculated beforehand in the DFT code, with the same PAW files. A threshold shift is the vacuum step of a blank, which is the same stack with a layer of HfO₂, less this stack's.", "check_against_measurements": "This method missed its check: for six elements, differences between mean shifts were 0.32 V off, where 0.25 was allowed and predicting no change gives 0.44. That supports a large change's direction, and not its size. The other quantities are unchecked. No measured shift was compared for Ac. No measured shift was compared for Zr.", "limits": "There is no silicon channel, gate metal or fixed charge, and the layer was put at the interface by hand. The potentials have no explicit long-range electrostatics. PET-MAD's energies favour large dipoles more than r²SCAN's do, so it probably exaggerates differences between layers. The slab's free faces can set its gap. The melt's height is fixed by an assumed volume for each oxide, which the added thickness mostly repeats.", "note": "This is one small glass. Its step scatters from glass to glass by 0.6 to 1.2 V, depending on the layer, so only the mean of many is a prediction. A state's shares are as the DFT code divides it among the atoms, and another division would give other shares.", "zero_of_the_shifts": "The blank only adds HfO₂ to HfO₂, which should shift nothing, yet its vacuum step lies 0.26 ± 0.05 V from that of the stack with no layer, for an unknown cause. So the zero of these shifts is unsure by about that much, and those from the blank were mostly more negative than the measured ones.", "threshold_shift_of_all_cells_V": {"mean": -0.488, "standard_error": 0.071, "cells": 126, "mean_from_the_stack_with_no_layer": -0.225}, "r2SCAN": {"vacuum_step_hafnia_less_silica_eV": -1.808, "slab_gap_eV": 3.892, "highest_filled_state_shares": {"O": 0.93, "Si": 0.01, "Hf": 0.02, "Ac": 0.02, "Zr": 0.02}, "lowest_empty_state_shares": {"O": 0.39, "Si": 0.0, "Hf": 0.61, "Ac": 0.0, "Zr": 0.0}, "threshold_shift_V": 0.857, "largest_force_left_eV_per_angstrom": 0.064, "dopants": {"Ac": {"effective_coordination_number": 6.28, "oxygen_bond_angstrom": 2.583, "share_of_its_oxygens_on_Si": 0.45, "share_of_its_oxygens_on_Hf": 0.64}, "Zr": {"effective_coordination_number": 4.81, "oxygen_bond_angstrom": 2.061, "share_of_its_oxygens_on_Si": 0.29, "share_of_its_oxygens_on_Hf": 0.59}}, "Si_O_Si_bridges": 40, "oxygens_on_one_Si": 15, "O_O_bonds": 0}, "structure_from_the_learned_potentials": {"cell_angstrom": [10.5, 10.5, 29.0], "elements": "O O O O Si O O Si O O O Si O O Si O O Si O O O O O O O O O O Si O Si O Si O O Si O Si O O O O Si O Si O O Si O O Si Si Si O O Si O O O O O Si Si O Si Si O Si Si Si O O O O O O O O O O Hf Hf Hf Hf Hf O Hf O O Hf Hf O O O O O O O O Hf O O O Hf Hf O Hf O O Hf Hf O Hf O O Hf O O O O O O Hf O O Hf Hf Hf O O Hf Hf Hf O Hf O O O O O O O O O Ac O O O Ac O O Ac O Ac O O O Zr O O O O Zr Zr Zr O", "tags": "0100001010110000100011001011011001110111011010101010100011111110001101102121212122212111221212222211221212211112222121111221121121112222111112211111111111111111111111", "positions_angstrom": [[1.927, 1.31, 7.432], [7.183, 10.419, 14.517], [3.949, 4.829, 5.661], [0.362, 1.265, 5.311], [1.901, 1.433, 5.799], [4.692, 8.739, 5.177], [5.084, 7.033, 11.818], [2.369, 4.428, 5.791], [8.763, 4.566, 11.328], [0.579, 6.617, 7.234], [2.502, 6.223, 13.047], [4.75, 6.528, 10.326], [9.398, 4.539, 7.012], [5.057, 4.369, 7.861], [8.849, 8.543, 5.856], [2.846, 0.21, 5.284], [0.745, 10.292, 18.39], [0.757, 1.27, 8.548], [10.086, 7.746, 5.135], [2.122, 8.178, 5.656], [7.248, 2.943, 12.845], [8.708, 6.435, 9.596], [7.41, 8.107, 5.224], [7.438, 3.297, 8.237], [5.637, 2.562, 9.898], [5.612, 6.641, 6.47], [5.181, 10.449, 9.461], [1.026, 10.477, 9.437], [5.364, 5.053, 6.43], [0.455, 6.107, 11.4], [5.903, 1.056, 10.462], [6.166, 9.104, 7.295], [8.04, 3.655, 6.76], [2.512, 1.287, 11.663], [0.121, 4.824, 9.303], [8.977, 7.928, 9.012], [9.86, 1.13, 7.744], [0.827, 10.038, 16.749], [5.31, 0.908, 11.975], [0.998, 2.46, 9.671], [2.357, 2.89, 5.237], [7.902, 8.858, 9.784], [7.108, 8.831, 13.984], [6.804, 4.389, 5.949], [1.861, 2.522, 11.025], [1.598, 4.3, 7.246], [1.71, 8.861, 11.426], [5.981, 8.136, 5.987], [7.733, 5.321, 13.742], [1.528, 5.65, 5.036], [8.155, 9.766, 11.106], [9.491, 1.085, 6.156], [6.06, 3.888, 9.047], [8.904, 10.156, 5.705], [3.611, 9.394, 7.483], [0.962, 7.053, 5.717], [2.023, 3.996, 11.586], [10.47, 8.213, 9.523], [4.836, 7.812, 9.266], [0.997, 8.419, 16.554], [5.791, 5.223, 10.024], [8.387, 4.096, 12.856], [2.031, 5.678, 11.593], [8.875, 8.168, 7.43], [4.966, 9.235, 8.374], [0.256, 5.11, 7.75], [3.157, 6.021, 10.437], [9.739, 5.516, 10.47], [3.306, 9.262, 5.883], [0.545, 9.368, 10.503], [7.472, 0.686, 10.686], [8.444, 2.309, 5.936], [2.662, 6.676, 23.902], [2.6, 0.071, 20.344], [2.658, 1.427, 23.905], [5.598, 8.272, 14.222], [6.16, 9.117, 23.961], [10.099, 2.775, 19.428], [4.407, 1.467, 21.951], [6.27, 7.752, 19.356], [9.66, 5.305, 22.43], [4.41, 2.72, 23.535], [0.911, 7.969, 23.532], [7.975, 0.402, 16.35], [7.909, 7.97, 23.532], [7.959, 0.908, 18.378], [10.014, 4.435, 18.153], [7.828, 3.823, 18.674], [7.909, 1.469, 21.95], [0.91, 2.719, 23.533], [0.941, 1.226, 19.797], [2.66, 9.117, 23.964], [5.703, 2.56, 19.415], [0.911, 4.191, 22.144], [0.906, 1.468, 21.949], [2.66, 3.868, 23.962], [9.658, 6.674, 23.903], [7.907, 6.719, 21.948], [6.485, 5.197, 16.124], [2.725, 4.898, 17.187], [6.158, 6.676, 23.902], [9.66, 3.865, 23.956], [4.675, 3.17, 14.21], [2.662, 0.055, 22.436], [1.758, 6.994, 14.973], [6.16, 1.427, 23.905], [6.16, 5.306, 22.432], [9.752, 3.556, 13.495], [4.397, 0.541, 14.629], [8.182, 2.146, 19.858], [4.382, 0.856, 19.618], [7.909, 9.442, 22.145], [6.16, 0.056, 22.435], [9.66, 9.114, 23.956], [6.16, 3.867, 23.959], [7.449, 9.422, 19.15], [4.408, 6.717, 21.946], [8.676, 6.171, 17.727], [4.487, 5.209, 18.421], [9.608, 5.424, 20.189], [2.955, 5.42, 20.377], [4.41, 4.19, 22.145], [4.409, 7.968, 23.532], [7.103, 9.338, 17.195], [9.6, 0.451, 20.375], [7.91, 2.72, 23.533], [7.905, 6.286, 19.626], [4.281, 3.879, 19.984], [4.41, 9.44, 22.146], [1.145, 3.47, 17.138], [8.459, 6.034, 15.605], [4.491, 6.851, 19.802], [9.661, 0.055, 22.433], [0.914, 9.442, 22.146], [2.66, 5.305, 22.432], [7.909, 4.192, 22.144], [8.869, 8.129, 19.61], [3.281, 8.047, 18.948], [6.161, 0.012, 20.312], [1.107, 5.78, 18.121], [9.923, 0.15, 16.158], [9.66, 1.423, 23.905], [0.909, 6.716, 21.948], [8.084, 7.884, 14.858], [5.091, 5.678, 13.851], [7.465, 9.048, 12.395], [9.24, 4.081, 16.289], [2.904, 2.497, 19.61], [0.885, 7.769, 19.401], [2.216, 4.876, 15.236], [6.825, 2.108, 15.984], [3.666, 9.452, 12.437], [2.723, 8.609, 14.408], [4.234, 9.038, 16.372], [9.743, 9.95, 11.345], [4.559, 0.362, 17.827], [6.08, 5.314, 20.371], [6.198, 3.603, 17.196], [10.4, 6.057, 14.984], [4.103, 3.277, 16.88], [2.191, 0.303, 16.309], [3.332, 6.697, 16.27], [5.954, 1.748, 13.796], [0.438, 3.827, 15.073], [3.207, 1.935, 15.475], [1.63, 2.326, 14.484]]}, "structure_after_r2SCAN": {"cell_angstrom": [10.5, 10.5, 29.0], "elements": "O O O O Si O O Si O O O Si O O Si O O Si O O O O O O O O O O Si O Si O Si O O Si O Si O O O O Si O Si O O Si O O Si Si Si O O Si O O O O O Si Si O Si Si O Si Si Si O O O O O O O O O O Hf Hf Hf Hf Hf O Hf O O Hf Hf O O O O O O O O Hf O O O Hf Hf O Hf O O Hf Hf O Hf O O Hf O O O O O O Hf O O Hf Hf Hf O O Hf Hf Hf O Hf O O O O O O O O O Ac O O O Ac O O Ac O Ac O O O Zr O O O O Zr Zr Zr O", "tags": "0100001010110000100011001011011001110111011010101010100011111110001101102121212122212111221212222211221212211112222121111221121121112222111112211111111111111111111111", "positions_angstrom": [[1.927, 1.31, 7.432], [7.272, 10.608, 14.34], [3.949, 4.829, 5.661], [0.362, 1.265, 5.311], [1.901, 1.433, 5.799], [4.692, 8.739, 5.177], [5.103, 7.088, 11.762], [2.369, 4.428, 5.791], [8.805, 4.607, 11.249], [0.579, 6.617, 7.234], [2.541, 6.374, 12.935], [4.778, 6.553, 10.291], [9.398, 4.539, 7.012], [5.057, 4.369, 7.861], [8.849, 8.543, 5.856], [2.846, 0.21, 5.284], [0.808, 10.643, 18.181], [0.757, 1.27, 8.548], [10.086, 7.746, 5.135], [2.122, 8.178, 5.656], [7.295, 3.032, 12.688], [8.728, 6.472, 9.559], [7.41, 8.107, 5.224], [7.438, 3.297, 8.237], [5.591, 2.602, 9.839], [5.612, 6.641, 6.47], [5.179, 10.469, 9.432], [1.098, 10.484, 9.412], [5.364, 5.053, 6.43], [0.471, 6.202, 11.349], [5.928, 1.112, 10.369], [6.166, 9.104, 7.295], [8.04, 3.655, 6.76], [2.576, 1.401, 11.584], [0.157, 4.852, 9.299], [8.99, 7.966, 9.002], [9.86, 1.13, 7.744], [0.92, 10.312, 16.55], [5.377, 0.97, 11.881], [0.945, 2.476, 9.659], [2.357, 2.89, 5.237], [7.915, 8.922, 9.718], [7.162, 9.013, 13.849], [6.804, 4.389, 5.949], [1.859, 2.612, 10.979], [1.598, 4.3, 7.246], [1.696, 8.877, 11.422], [5.981, 8.136, 5.987], [7.814, 5.417, 13.629], [1.528, 5.65, 5.036], [8.18, 9.885, 10.99], [9.491, 1.085, 6.156], [6.075, 3.919, 9.034], [8.904, 10.156, 5.705], [3.611, 9.394, 7.483], [0.962, 7.053, 5.717], [2.001, 4.094, 11.524], [10.478, 8.26, 9.503], [4.847, 7.829, 9.238], [1.058, 8.682, 16.441], [5.831, 5.268, 9.984], [8.436, 4.165, 12.772], [2.05, 5.779, 11.515], [8.875, 8.168, 7.43], [4.966, 9.235, 8.374], [0.256, 5.11, 7.75], [3.181, 6.059, 10.35], [9.772, 5.576, 10.433], [3.306, 9.262, 5.883], [0.562, 9.408, 10.484], [7.51, 0.79, 10.513], [8.444, 2.309, 5.936], [2.795, 7.148, 23.654], [2.725, 0.531, 20.096], [2.791, 1.898, 23.657], [5.668, 8.462, 14.139], [6.293, 9.588, 23.712], [10.196, 3.179, 19.282], [4.54, 1.938, 21.702], [6.405, 8.163, 19.142], [9.794, 5.776, 22.182], [4.543, 3.191, 23.286], [1.044, 8.44, 23.284], [8.113, 0.711, 16.101], [8.042, 8.44, 23.284], [8.086, 1.303, 18.108], [10.132, 4.768, 17.96], [7.956, 4.199, 18.487], [8.042, 1.94, 21.702], [1.043, 3.19, 23.285], [1.049, 1.632, 19.515], [2.794, 9.588, 23.716], [5.85, 2.958, 19.188], [1.045, 4.662, 21.896], [1.039, 1.939, 21.7], [2.793, 4.339, 23.714], [9.792, 7.144, 23.654], [8.04, 7.19, 21.699], [6.607, 5.453, 15.998], [2.84, 5.119, 17.016], [6.291, 7.147, 23.654], [9.793, 4.336, 23.707], [4.712, 3.309, 14.032], [2.795, 0.526, 22.187], [1.828, 7.189, 14.827], [6.293, 1.898, 23.657], [6.293, 5.777, 22.183], [9.794, 3.61, 13.416], [4.46, 0.718, 14.495], [8.276, 2.52, 19.616], [4.503, 1.276, 19.334], [8.043, 9.913, 21.896], [6.293, 0.527, 22.186], [9.794, 9.584, 23.708], [6.294, 4.338, 23.711], [7.592, 9.827, 18.923], [4.541, 7.188, 21.697], [8.829, 6.507, 17.49], [4.595, 5.578, 18.211], [9.732, 5.866, 19.966], [3.092, 5.858, 20.148], [4.543, 4.661, 21.897], [4.543, 8.439, 23.284], [7.262, 9.674, 16.988], [9.713, 0.855, 20.134], [8.043, 3.191, 23.285], [8.031, 6.69, 19.341], [4.438, 4.296, 19.772], [4.543, 9.911, 21.898], [1.247, 3.677, 17.017], [8.565, 6.242, 15.391], [4.625, 7.254, 19.536], [9.795, 0.526, 22.184], [1.047, 9.913, 21.898], [2.793, 5.776, 22.184], [8.042, 4.663, 21.895], [8.998, 8.525, 19.335], [3.445, 8.474, 18.694], [6.299, 0.462, 20.064], [1.23, 6.07, 17.866], [10.052, 0.439, 15.907], [9.793, 1.894, 23.657], [1.042, 7.187, 21.7], [8.198, 8.082, 14.66], [5.092, 5.824, 13.838], [7.451, 9.18, 12.252], [9.341, 4.311, 16.143], [3.054, 2.947, 19.337], [0.985, 8.106, 19.125], [2.319, 5.037, 15.085], [6.942, 2.371, 15.719], [3.733, 9.541, 12.285], [2.753, 8.802, 14.282], [4.29, 9.293, 16.201], [9.759, 10.066, 11.263], [4.665, 0.821, 17.544], [6.208, 5.733, 20.134], [6.347, 3.823, 17.001], [10.493, 6.219, 14.78], [4.272, 3.577, 16.682], [2.306, 0.528, 16.141], [3.45, 6.889, 16.055], [6.0, 1.876, 13.643], [0.533, 4.0, 14.926], [3.33, 2.166, 15.328], [1.72, 2.512, 14.364]]}, "run_times": ["melt and quench of 2 cells with the learned potential PET-MAD, 64 runs (166 atoms): 3,029 to 5,940 s each on 4 vCPUs (AMD EPYC, Intel Xeon).", "r²SCAN relaxation, 128 runs (166 atoms): 300 to 3,095 s each on 16 vCPUs (AMD EPYC, Intel Xeon).", "HSE06 single point, 4 runs (166 atoms): 790 to 1,558 s each on 16 vCPUs (AMD EPYC, Intel Xeon)."]}